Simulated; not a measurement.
{"material": "amorphous La₀.₈Zr₀.₂O₁.₁₆N₀.₂₉ on 4H-SiC", "family": "amorphous insulators on GaN and silicon carbide", "design": {"channel": "4H-SiC", "host": "La", "guest": "Zr", "share": 0.2, "nitrogen": 0.2}, "what": "one cell of amorphous La₀.₈Zr₀.₂O₁.₁₆N₀.₂₉", "formula": "La32Zr8N12O46", "method": "Quenched from the melt with the learned potential PET-MAD, which also gave the vibrations, and relaxed with its cell in r²SCAN (our DFT code). The gap with vibrations is from one snapshot, so its difference from the gap at rest is noisy. A gap is at Γ. It passes over one filled level for every 20 anions, and up to as many empty ones that are spread over fewer than ten atoms. The optical permittivity is from r²SCAN in VASP.", "check_against_measurements": {"summary": "Barriers for holes were compared with 18 photoemission values from three groups, mostly of simple oxides on GaN. A change of insulator within one group's values was 0.63 eV off, against 1.03 eV for predicting no change, but among the metal oxides alone it was hardly better than predicting no change. Barriers for electrons failed the same check (1.6 eV off, no better than no change), and oxynitrides, the interface's own dipole and the other properties are unchecked.", "properties": {"barrier for holes": {"bar": "missed, with an error in a change of 0.63 eV, where 0.5 was allowed and predicting no change gives 1.03", "least_change_taken_as_resolved": "0.65 eV"}}, "failed": {"barrier for electrons": "an error in a change of 1.63 eV, against a bar of 0.50 and 1.60 for predicting no change"}}, "known_limit": "Against 12 measured cases on GaN and SiC, ten of this method's conduction edges were within about 0.8 eV, as often high as low. MgO's was about 3 eV too low, and that of an oxide of Al and Ti 1.5 eV too high. So a change in the barrier for electrons between insulators was no better than predicting none.", "caveats": ["By our own rule, a cell is partly crystallised if its cations' strongest Bragg peak is over half a perfect crystal's. Glassy ones have 0.15 to 0.4 of it, and some lie between.", "The hybrid's gaps of these glasses can miss those of real films by about 2 eV either way. Silica's is 9.9 eV against a measured 8.9 (Afanas'ev and Stesmans, 2000), and MgO's barriers on GaN are 2.3 eV for holes and 0.1 for electrons, against a measured 1.2 and 2.8 (Supardan and colleagues, 2019)."], "quench_ps": 13.8, "partly_crystallised": false, "density_g_cm3": 5.736, "optical_permittivity_zz": 4.674, "gap_ev": {"r2scan": 2.701, "hse06": 3.486, "dielectric_dependent_pbe0": 3.948, "dielectric_dependent_pbe0_with_vibrations": 3.672}, "cations": {"La": {"anions_around": 6.188, "median_bond_angstrom": 2.472}, "Zr": {"anions_around": 5.375, "median_bond_angstrom": 2.096}}, "largest_force_left_ev_angstrom": 0.046, "structure_from_learned_potential": {"lattice_angstrom": [[12.046, 0.0, 0.0], [0.0, 12.046, 0.0], [0.0, 0.0, 12.046]], "sites_fractional": [["O", 0.2412, 0.9698, 0.2208], ["La", 0.228, 0.7054, 0.3368], ["N", 0.5214, 0.7272, 0.1946], ["O", 0.7073, 0.6496, 0.877], ["La", 0.9054, 0.6421, 0.2579], ["La", 0.0257, 0.3205, 0.7843], ["N", 0.0389, 0.2784, 0.5997], ["La", 0.4757, 0.8796, 0.065], ["O", 0.5146, 0.4321, 0.6778], ["O", 0.6334, 0.1684, 0.9034], ["La", 0.786, 0.0653, 0.7903], ["O", 0.7703, 0.7352, 0.1409], ["Zr", 0.0527, 0.0992, 0.6074], ["O", 0.7231, 0.6192, 0.6492], ["N", 0.4203, 0.2086, 0.6877], ["La", 0.0424, 0.3163, 0.2581], ["La", 0.4773, 0.0841, 0.8341], ["La", 0.6691, 0.8207, 0.3036], ["N", 0.8428, 0.0596, 0.9842], ["La", 0.634, 0.0251, 0.5342], ["O", 0.8173, 0.7163, 0.4188], ["O", 0.2361, 0.6195, 0.5321], ["Zr", 0.5274, 0.5906, 0.2922], ["La", 0.3059, 0.1248, 0.1046], ["N", 0.0168, 0.1088, 0.1882], ["O", 0.8789, 0.2603, 0.3496], ["O", 0.1519, 0.1411, 0.9594], ["O", 0.7046, 0.4438, 0.9959], ["O", 0.7612, 0.9308, 0.4476], ["Zr", 0.7329, 0.5795, 0.4844], ["Zr", 0.9929, 0.1334, 0.0247], ["N", 0.8847, 0.4535, 0.7902], ["La", 0.5486, 0.2848, 0.5492], ["N", 0.9457, 0.6677, 0.9576], ["N", 0.2431, 0.396, 0.7618], ["N", 0.5238, 0.4457, 0.1975], ["O", 0.1044, 0.7653, 0.189], ["O", 0.0502, 0.6592, 0.3866], ["O", 0.4886, 0.4696, 0.8967], ["La", 0.8426, 0.0713, 0.3083], ["La", 0.2388, 0.2983, 0.5615], ["La", 0.6123, 0.7934, 0.7866], ["La", 0.3493, 0.3742, 0.2909], ["O", 0.7198, 0.1863, 0.6352], ["O", 0.0029, 0.3069, 0.0039], ["N", 0.681, 0.9838, 0.2006], ["La", 0.1656, 0.973, 0.8622], ["O", 0.1217, 0.9547, 0.6731], ["La", 0.7258, 0.3722, 0.2743], ["La", 0.6776, 0.4759, 0.7882], ["O", 0.3807, 0.261, 0.9405], ["O", 0.2395, 0.8488, 0.4548], ["O", 0.7077, 0.568, 0.2969], ["O", 0.4098, 0.7024, 0.6974], ["O", 0.1977, 0.1194, 0.5158], ["O", 0.5725, 0.6475, 0.4542], ["O", 0.3418, 0.9798, 0.9399], ["La", 0.2142, 0.7787, 0.6404], ["La", 0.8481, 0.2979, 0.5339], ["O", 0.3709, 0.5713, 0.351], ["O", 0.2277, 0.5489, 0.9999], ["O", 0.8832, 0.4922, 0.4709], ["La", 0.8913, 0.4751, 0.9966], ["O", 0.397, 0.377, 0.4797], ["O", 0.5129, 0.9812, 0.3858], ["Zr", 0.0784, 0.9378, 0.1926], ["O", 0.4967, 0.079, 0.0881], ["La", 0.551, 0.3253, 0.0384], ["Zr", 0.5586, 0.1124, 0.2664], ["O", 0.9341, 0.0556, 0.5091], ["Zr", 0.4024, 0.3478, 0.7862], ["O", 0.9576, 0.9033, 0.3039], ["O", 0.5982, 0.9749, 0.7183], ["O", 0.6509, 0.1752, 0.3987], ["La", 0.9408, 0.8436, 0.4879], ["N", 0.6715, 0.2162, 0.1604], ["La", 0.8367, 0.8465, 0.9972], ["O", 0.6323, 0.9205, 0.9579], ["La", 0.1207, 0.71, 0.0061], ["O", 0.8102, 0.8571, 0.7981], ["O", 0.0467, 0.9298, 0.0239], ["O", 0.9131, 0.4555, 0.1979], ["O", 0.1587, 0.3918, 0.3928], ["O", 0.2089, 0.7738, 0.8432], ["La", 0.0621, 0.5317, 0.5242], ["La", 0.6241, 0.6206, 0.0493], ["La", 0.4223, 0.5675, 0.5534], ["La", 0.8922, 0.6666, 0.7647], ["O", 0.4927, 0.7309, 0.9393], ["La", 0.3586, 0.6205, 0.8637], ["O", 0.6779, 0.4142, 0.4787], ["O", 0.2202, 0.3054, 0.1562], ["O", 0.0233, 0.7079, 0.6232], ["Zr", 0.6834, 0.0792, 0.0521], ["La", 0.3171, 0.0207, 0.3989], ["O", 0.9787, 0.1243, 0.7696], ["La", 0.2058, 0.364, 0.9792], ["N", 0.3957, 0.1728, 0.283]]}, "structure_after_r2scan": {"lattice_angstrom": [[11.997, 0.06, -0.071], [0.06, 11.966, 0.085], [-0.071, 0.085, 12.261]], "sites_fractional": [["O", 0.2427, 0.9644, 0.2229], ["La", 0.2267, 0.7085, 0.3426], ["N", 0.5197, 0.7268, 0.1928], ["O", 0.7081, 0.6505, 0.8781], ["La", 0.9035, 0.6417, 0.2598], ["La", 0.02, 0.3139, 0.7829], ["N", 0.0391, 0.2779, 0.6026], ["La", 0.4769, 0.8811, 0.0638], ["O", 0.5151, 0.4328, 0.6787], ["O", 0.6285, 0.1726, 0.9065], ["La", 0.7829, 0.0634, 0.7922], ["O", 0.7699, 0.7309, 0.1375], ["Zr", 0.0575, 0.0975, 0.6054], ["O", 0.7222, 0.6183, 0.6483], ["N", 0.4179, 0.2117, 0.6891], ["La", 0.0441, 0.3169, 0.2554], ["La", 0.4754, 0.0843, 0.8363], ["La", 0.6661, 0.8214, 0.3045], ["N", 0.8417, 0.0625, 0.9845], ["La", 0.6385, 0.0231, 0.532], ["O", 0.8138, 0.7153, 0.4191], ["O", 0.2393, 0.6197, 0.5335], ["Zr", 0.5262, 0.59, 0.2903], ["La", 0.3035, 0.1232, 0.1069], ["N", 0.0206, 0.1069, 0.188], ["O", 0.8825, 0.259, 0.3468], ["O", 0.1486, 0.1452, 0.9594], ["O", 0.7023, 0.4432, 0.0014], ["O", 0.7647, 0.932, 0.4435], ["Zr", 0.7326, 0.5789, 0.4864], ["Zr", 0.992, 0.1335, 0.028], ["N", 0.883, 0.4524, 0.7965], ["La", 0.5498, 0.2845, 0.5552], ["N", 0.9485, 0.6711, 0.9545], ["N", 0.2431, 0.3977, 0.7613], ["N", 0.5231, 0.4442, 0.1999], ["O", 0.1069, 0.7588, 0.188], ["O", 0.0458, 0.6668, 0.3919], ["O", 0.4892, 0.4697, 0.8954], ["La", 0.8455, 0.0696, 0.3074], ["La", 0.2406, 0.3003, 0.5654], ["La", 0.6072, 0.7939, 0.788], ["La", 0.3481, 0.3736, 0.2943], ["O", 0.7243, 0.1834, 0.6331], ["O", 0.9992, 0.3081, 0.009], ["N", 0.6783, 0.9825, 0.1986], ["La", 0.1626, 0.9747, 0.8639], ["O", 0.1403, 0.9616, 0.6772], ["La", 0.7241, 0.3706, 0.272], ["La", 0.6766, 0.4765, 0.7906], ["O", 0.3784, 0.2606, 0.9378], ["O", 0.2299, 0.8537, 0.4579], ["O", 0.7074, 0.5656, 0.2994], ["O", 0.4125, 0.7037, 0.6967], ["O", 0.2009, 0.123, 0.5141], ["O", 0.5725, 0.6489, 0.45], ["O", 0.3396, 0.9828, 0.9442], ["La", 0.2154, 0.78, 0.6418], ["La", 0.8501, 0.295, 0.5279], ["O", 0.37, 0.5736, 0.3489], ["O", 0.2244, 0.5474, 0.9897], ["O", 0.8843, 0.4919, 0.4752], ["La", 0.889, 0.4776, 0.9974], ["O", 0.3978, 0.3769, 0.4808], ["O", 0.5159, 0.9788, 0.3851], ["Zr", 0.0793, 0.9336, 0.1919], ["O", 0.495, 0.0833, 0.0919], ["La", 0.546, 0.3262, 0.0397], ["Zr", 0.5589, 0.1113, 0.266], ["O", 0.9441, 0.05, 0.5036], ["Zr", 0.4011, 0.3483, 0.7871], ["O", 0.9557, 0.8972, 0.2964], ["O", 0.5958, 0.9759, 0.7155], ["O", 0.6517, 0.175, 0.3966], ["La", 0.9462, 0.8371, 0.481], ["N", 0.6725, 0.2165, 0.1602], ["La", 0.8367, 0.8428, 0.9969], ["O", 0.6282, 0.9272, 0.9538], ["La", 0.1232, 0.7102, 0.0061], ["O", 0.8093, 0.8586, 0.7998], ["O", 0.047, 0.9288, 0.027], ["O", 0.9164, 0.4584, 0.1966], ["O", 0.1572, 0.3946, 0.3898], ["O", 0.2072, 0.7743, 0.8424], ["La", 0.0649, 0.5312, 0.5243], ["La", 0.622, 0.6198, 0.0492], ["La", 0.4275, 0.5692, 0.5525], ["La", 0.892, 0.6689, 0.7645], ["O", 0.4906, 0.7323, 0.9389], ["La", 0.3571, 0.6208, 0.8609], ["O", 0.6779, 0.4141, 0.4841], ["O", 0.2244, 0.3089, 0.1534], ["O", 0.0243, 0.7083, 0.6248], ["Zr", 0.6843, 0.0824, 0.053], ["La", 0.3171, 0.02, 0.3987], ["O", 0.9795, 0.1149, 0.7631], ["La", 0.2025, 0.361, 0.9757], ["N", 0.3955, 0.1708, 0.2844]]}, "run_times": ["r²SCAN and HSE06 on the channel's crystal in our DFT code (8 atoms): 8 s on 16 vCPUs (Intel Xeon).", "melt, quench and vibrations of the glass with PET-MAD, 6 runs (98 atoms): 1,315 to 2,232 s each on 4 vCPUs (AMD EPYC).", "r²SCAN relaxation of the glass in our DFT code, 6 runs (98 atoms): 118 to 573 s each on 16 vCPUs (AMD EPYC, Intel Xeon).", "levels of the glass in our DFT code, once with HSE06 and twice with dielectric-dependent PBE0, 6 runs (98 atoms): 279 to 689 s each on 16 vCPUs (AMD EPYC).", "melt and quench of the insulator on the channel with PET-MAD, 10 runs (265 atoms): 795 to 1,283 s each on 16 vCPUs (AMD EPYC, Intel Xeon).", "r²SCAN relaxation of the stack in our DFT code, 10 runs (361 atoms): 235 to 1,020 s each on 16 vCPUs (AMD EPYC, Intel Xeon)."]}